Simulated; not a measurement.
{"formula": "CuZn6Ga2", "space_group": "Immm", "property": "plasma frequency and Fermi velocity", "method": {"name": "r²SCAN", "program": "The DFT code and BoltzTraP2 26.3.1", "known_error": "In our tests on 28 metals, its plasma frequencies missed the measured ones by 13% in the median and were mostly too high, most of all in the magnets Fe and FeSn, at 1.7 and 2.6 times the measured."}, "notes": ["BoltzTraP2 interpolated the bands from 4232 irreducible k-points. The sums over the Fermi surface are at 300 K, without spin–orbit coupling. The plasma frequency is Drude's, unscreened. All electrons are taken to have one mean free path λ, which isn't calculated. Correlations that make electrons heavier are left out."], "values": {"plasma_frequency_eV": 7.98, "rms_fermi_velocity_1e5_m_per_s": 11.6, "resistivity_times_mean_free_path_1e-16_ohm_m2": 9.38, "lowest_plasma_frequency_eV": 7.68, "highest_plasma_frequency_eV": 8.2, "resistivity_times_mean_free_path_along_best_axis_1e-16_ohm_m2": 8.8, "resistivity_times_mean_free_path_along_worst_axis_1e-16_ohm_m2": 10.3}, "structure": {"cell": {"a": 4.107, "b": 5.899, "c": 12.312}, "sites": [["Cu", "2a", 0, 0, 0], ["Zn", "4h", 0, 0.2701, 0.5], ["Zn", "8l", 0, 0.2407, 0.1604], ["Ga", "4i", 0, 0, 0.3344]], "relaxed_in": "r²SCAN", "starting_structure": "a calculated one from the Alexandria database"}, "ground_state": {"method": "r²SCAN", "program": "dft", "energy_above_hull_meV_per_atom": 92, "magnetic_order": "none"}, "notes_on_the_results": {"notes": ["The plasma frequency is 8.20 eV along a, 8.05 along b and 7.68 along c, with a root mean square of 7.98. On their own k-mesh, these sums have 0.30 states per eV and atom at the Fermi level.", "The resistivity times λ is 8.80 × 10⁻¹⁶ Ω m² along a, 9.19 along b and 10.3 along c, with a harmonic mean of 9.38."]}, "run_times": {"this_property": ["r²SCAN single point with band energies (9 atoms, 320 k-points, bands at 93 k-points): 33 s on 4 vCPUs (Intel Xeon).", "r²SCAN single point with band energies, 10 runs (9 atoms, 320 k-points): from 8 s (bands at 320 k-points) to 29 s (bands at 1,411 k-points) on 16 vCPUs, summing to 3.0 min.", "BoltzTraP2, band interpolation and Boltzmann transport, 4 runs (9 atoms, 7 bands): from 14 s (249 irreducible k-points) to 24 s (1,634 irreducible k-points) on 4 vCPUs (AMD EPYC), summing to 69 s.", "BoltzTraP2, band interpolation and Boltzmann transport (9 atoms, 7 bands, 4,232 irreducible k-points): 57 s on 32 vCPUs (AMD EPYC).", "Together these used 85 vCPU-minutes."]}}